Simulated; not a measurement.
{"formula": "Li2CaGeCl6", "space_group": "C2/c", "property": "orbital make-up of the electronic states", "method": {"name": "r²SCAN+rVV10, with Löwdin's projections of the states", "program": "our DFT code", "known_error": "In our tests on 61 crystals, our DFT code and VASP agreed within 0.05 eV on a centre and 1 point on a share nine times in ten, but another choice of orbitals often changes a share by 10 to 60% of itself, and typically moves a centre by 0.1 eV, or by 0.3 for an early metal's d and 0.7 for a metal's p."}, "notes": ["Our DFT code projects the states on free atoms' orbitals, made orthogonal by Löwdin's method, and our own script averages over energy, so counts and shares are approximate.", "A shell's centre is the mean energy of the middle 80% of its filled states, over all its element's atoms, and its marks are the means around their 10% and 90% points. Its count includes its share of the bonds, so a formally empty shell has one too.", "Energies are from the valence-band top, and states are counted down to −17 eV. A shell may have gaps between its marks, so its centre is a mean and needn't be a level. Weight in a distant band can pull a mark far out, and the centre too.", "The shares of the highest filled and the lowest empty state are means over any states that are degenerate with them. Those within 0.3 eV can differ, since a flatter band nearby can outweigh that state.", "The rest of the states lies in shells that aren't named, such as most elements' outer s, or in no orbital, as between the atoms. Most metals' empty p shells aren't projected on, so their neighbours' counts and shares take in part of that weight.", "The empty d shell of Ca is projected on for the shares, and not for the counts.", "The d shell of Ca is wide enough to take in part of the neighbours' states, so its weight in the filled states can be too high.", "The remaining notes are on the crystal's structure and ground state.", "The gap of a halide in r²SCAN+rVV10 is typically 25 to 35% too narrow, by our tests."], "values": {"filled_shells": {"Ge 4s": {"electrons_per_atom": 1.9, "centre_eV": -5.3, "lower_mark_eV": -9.0, "upper_mark_eV": -0.1}, "Ge 4p": {"electrons_per_atom": 1.5, "centre_eV": null, "lower_mark_eV": null, "upper_mark_eV": -2.0}, "Cl 3p": {"electrons_per_atom": 5.6, "centre_eV": -2.28, "lower_mark_eV": -3.5, "upper_mark_eV": -1.2}}, "shares_within_0.3_eV_of_the_valence_band_top_percent": {"Cl 3p": 64, "Ge 4s": 28, "Ge 4p": 4, "Ca 3d": 1, "the rest": 2}, "shares_within_0.3_eV_of_the_conduction_band_bottom_percent": {"Ge 4p": 64, "Cl 3p": 16, "Ca 3d": 2, "the rest": 17}, "shares_of_the_highest_filled_state_percent": {"Cl 3p": 64, "Ge 4s": 27, "Ge 4p": 4, "Ca 3d": 1, "the rest": 3}, "shares_of_the_lowest_empty_state_percent": {"Ge 4p": 62, "Cl 3p": 16, "Ge 4s": 1, "Ca 3d": 1, "the rest": 21}}, "structure": {"cell": {"a": 12.099, "b": 11.809, "c": 6.889, "beta": 99.57}, "sites": [["Li", "8f", 0.1756, 0.087, 0.3203], ["Ca", "4e", 0, 0.4055, 0.25], ["Ge", "4e", 0, 0.7793, 0.25], ["Cl", "8f", 0.1208, 0.24, 0.1132], ["Cl", "8f", 0.1256, 0.4246, 0.6142], ["Cl", "8f", 0.1236, 0.0813, 0.6395]], "relaxed_in": "r²SCAN+rVV10", "starting_structure": "a calculated one from the Alexandria database"}, "ground_state": {"method": "r²SCAN+rVV10", "program": "our DFT code", "energy_above_hull_meV_per_atom": 43, "magnetic_order": "none"}, "notes_on_the_results": {"notes": ["Part of Ge 4p lies far down, among the s bands, which pull its lower mark down to −14.5 eV, and can pull its centre too, which comes out at −4.67 eV, so neither is given as a value."]}, "run_times": {"this_property": ["Our DFT code, r²SCAN+rVV10 single point with density of states, 2 runs (20 atoms, 36 k-points, 392-point k-mesh for the density of states): 72 to 96 s each on 16 vCPUs (Intel Xeon).", "Of these, the runs added for the analysis of the shells (methods run: r²SCAN+rVV10) used 26 vCPU-minutes.", "Of these, the runs added for the analysis of the band edges (methods run: r²SCAN+rVV10) used 19 vCPU-minutes.", "A calculation may also rest on runs that weren't added for it."]}}